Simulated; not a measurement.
{"material": "amorphous SiO₂/largely crystalline HfO₂ with an oxide layer of Sc, at 3.6×10¹⁴ cations/cm²", "family": "thinner and thicker dipole layers between amorphous silica and largely crystalline hafnia", "design": {"dopant": "Sc", "codopant": null, "share": 50, "cations": 4}, "added_cations_1e14_per_cm2": {"Sc": 3.63}, "method": "Learned potentials made this structure. NEP89 quenched the two films, and PET-MAD relaxed them, and then, with every mass set to 25 u, melted the middle of the stack at 5000 K, held it at 3200 K for 4.5 ps, cooled it to 1400 K in 9 ps and then to 100 K, and relaxed it. r²SCAN at 500 eV (PAW, Γ point, dipole correction) then relaxed it for up to 12 steps, towards 0.12 eV/Å. Atoms tagged 0 stayed where the potentials put them, and those tagged 2 moved as one body. The undoped stacks' and crystalline oxides' values were calculated beforehand in the DFT code, with the same PAW files. A threshold shift is the vacuum step of a blank, which is the same stack with a layer of HfO₂, less this stack's. The blank's layer has as many cations as this one. What HSE06 adds to the blank is taken from a blank with eight. No cell was tested for whether bonds still join the silica to the hafnia.", "check_against_measurements": "At this dose the method failed its check. With La, Al and Y, mean shifts from the blank were 0.165 V off, where predicting no shift gives 0.166, though the three came out in the measured order. From the stack with no layer, which wasn't the check's zero, they were 0.05 V off. The measured values were interpolated or scaled from other doses, and the other elements and quantities are unchecked at this one. Measured with Sc alone, in other stacks: −0.05 V for a whole film of its oxide, with fixed charge taken out (Adachi et al., ECS Transactions 11(4), 157, 2007).", "limits": "There is no silicon channel, gate metal or fixed charge, and the layer was put at the interface by hand. The potentials have no explicit long-range electrostatics. PET-MAD's energies favour large dipoles more than r²SCAN's do, so it probably exaggerates differences between layers. The slab's free faces can set its gap. The melt's height is fixed by an assumed volume for each oxide, which the added thickness mostly repeats.", "note": "This is one small glass. Its step scatters from glass to glass by 0.6 to 1.2 V, depending on the layer, so only the mean of many is a prediction. A state's shares are as the DFT code divides it among the atoms, and another division would give other shares.", "zero_of_the_shifts": "The blank only adds HfO₂ to HfO₂, which should shift nothing, yet its vacuum step lies 0.21 ± 0.05 V from that of the stack with no layer, for an unknown cause. So the zero of these shifts is unsure by about that much, and those from the blank were mostly more negative than the measured ones. This layer's mean shift is negative from the blank and positive from the stack with no layer, so the calculation doesn't show which way it moves a threshold.", "threshold_shift_of_all_cells_V": {"mean": -0.007, "standard_error": 0.067, "cells": 128, "mean_from_the_stack_with_no_layer": 0.206}, "r2SCAN": {"vacuum_step_hafnia_less_silica_eV": -2.052, "slab_gap_eV": 3.711, "highest_filled_state_shares": {"O": 0.94, "Si": 0.02, "Hf": 0.01, "Sc": 0.04}, "lowest_empty_state_shares": {"O": 0.43, "Si": 0.0, "Hf": 0.57, "Sc": 0.0}, "threshold_shift_V": 0.781, "largest_force_left_eV_per_angstrom": 0.577, "dopants": {"Sc": {"effective_coordination_number": 4.16, "oxygen_bond_angstrom": 2.033, "share_of_its_oxygens_on_Si": 0.21, "share_of_its_oxygens_on_Hf": 0.79}}, "Si_O_Si_bridges": 43, "oxygens_on_one_Si": 10, "O_O_bonds": 0}, "structure_from_the_learned_potentials": {"cell_angstrom": [10.5, 10.5, 27.0], "elements": "O O Si Si O O O O O Si O O O Si Si Si O O Si O Si O O Si O Si O Si O O O O O O O Si Si O Si O Si Si Si O O O Si Si O Si O O O O Si O O Si O O O O O O Si O O O O O Si O Hf O O O O Hf Hf Hf O O O O O Hf O Hf O Hf O O O O Hf Hf O O Hf O O O Hf Hf Hf O O O O Hf O O Hf O O Hf Hf O O O O O O O O Hf O Hf O O O O Hf O O O Hf Hf O Hf O O Hf O O O O Sc O O O Sc Sc Sc", "tags": "0101110001010011111010110011101101100000001000010100000110111011010100112212122211112121211122221212111212221122211211221221111211121221222112121111111111", "positions_angstrom": [[4.548, 9.423, 6.201], [9.833, 3.433, 9.269], [1.286, 8.733, 8.81], [0.337, 2.227, 9.771], [4.252, 1.556, 13.242], [3.453, 1.24, 10.667], [8.358, 1.677, 8.372], [8.595, 7.397, 7.665], [8.01, 4.345, 7.477], [3.936, 6.193, 10.212], [7.079, 8.586, 5.712], [10.145, 1.009, 10.597], [4.397, 6.359, 8.588], [4.321, 5.8, 7.092], [3.677, 8.18, 12.468], [3.363, 0.685, 12.187], [9.218, 9.062, 9.832], [6.055, 3.756, 12.917], [8.646, 6.121, 13.992], [0.946, 1.65, 8.354], [9.358, 7.61, 9.078], [2.76, 8.645, 8.123], [5.903, 1.14, 9.579], [0.412, 4.29, 14.137], [8.089, 6.135, 5.486], [7.242, 4.876, 6.132], [4.838, 7.67, 13.45], [4.496, 1.96, 9.678], [4.042, 9.743, 12.268], [6.336, 0.711, 5.23], [3.656, 7.61, 10.927], [2.533, 5.338, 10.507], [6.229, 2.314, 7.269], [2.205, 8.012, 13.166], [0.299, 2.707, 14.034], [0.662, 1.818, 6.743], [0.393, 9.435, 6.136], [3.767, 2.085, 8.204], [6.037, 2.273, 5.671], [2.039, 2.406, 6.167], [8.977, 3.139, 7.941], [6.831, 1.205, 8.27], [10.276, 9.892, 10.791], [0.237, 0.528, 5.837], [6.647, 10.227, 7.649], [4.456, 2.57, 5.531], [3.451, 2.866, 6.786], [8.65, 5.526, 11.133], [1.895, 8.942, 5.694], [1.28, 4.627, 11.298], [9.952, 2.892, 6.658], [6.951, 3.549, 5.16], [3.434, 4.455, 7.068], [9.718, 8.455, 5.542], [8.378, 7.651, 6.078], [5.03, 3.314, 10.386], [1.306, 3.083, 10.757], [3.227, 8.516, 6.549], [10.137, 9.315, 12.27], [10.243, 5.192, 11.202], [1.861, 0.624, 12.79], [3.613, 6.975, 6.222], [0.797, 4.984, 15.523], [5.211, 5.634, 11.075], [6.135, 9.835, 6.151], [8.518, 6.549, 9.928], [0.512, 7.299, 8.987], [7.568, 4.316, 10.892], [0.296, 9.447, 7.749], [5.799, 5.492, 6.526], [5.986, 4.231, 11.343], [1.279, 9.536, 10.198], [1.678, 0.264, 20.31], [5.513, 9.018, 19.831], [5.755, 2.547, 15.459], [0.31, 0.267, 21.783], [1.416, 7.538, 18.244], [9.515, 2.013, 21.411], [1.677, 7.264, 20.309], [9.515, 9.012, 21.413], [0.812, 8.585, 16.152], [1.51, 3.648, 18.241], [8.204, 8.846, 16.652], [1.46, 4.706, 12.932], [5.558, 7.266, 21.789], [8.368, 0.206, 15.697], [8.37, 0.263, 21.839], [2.608, 9.0, 17.075], [2.79, 2.014, 20.027], [7.792, 5.583, 17.33], [5.749, 5.609, 16.756], [4.406, 0.818, 17.178], [0.311, 7.266, 21.784], [8.37, 3.764, 21.838], [4.262, 9.012, 21.414], [6.927, 7.264, 20.315], [4.054, 5.213, 14.576], [0.263, 5.519, 19.826], [1.307, 1.176, 14.632], [8.038, 2.014, 20.027], [0.772, 1.881, 16.572], [6.314, 10.138, 15.672], [4.355, 5.228, 18.008], [1.678, 3.764, 20.31], [2.68, 2.005, 17.42], [8.369, 7.263, 21.84], [5.558, 0.265, 21.788], [8.039, 5.515, 20.026], [6.947, 7.248, 18.257], [6.033, 2.115, 17.496], [8.041, 9.013, 20.027], [5.559, 3.765, 21.79], [4.262, 5.513, 21.416], [9.563, 0.207, 17.632], [2.776, 5.813, 17.161], [4.263, 2.012, 21.416], [6.277, 9.045, 17.467], [9.518, 6.717, 17.515], [0.263, 9.018, 19.827], [5.512, 5.518, 19.832], [2.017, 0.126, 18.171], [0.31, 3.765, 21.782], [3.117, 3.764, 21.838], [2.729, 10.108, 15.367], [9.259, 4.58, 13.956], [9.842, 2.242, 17.819], [4.246, 3.292, 17.825], [6.927, 0.263, 20.316], [10.213, 10.416, 14.767], [6.885, 3.853, 18.237], [7.896, 1.203, 14.0], [3.118, 0.263, 21.838], [0.518, 8.661, 13.917], [0.263, 2.018, 19.825], [2.791, 9.014, 20.023], [6.805, 0.341, 18.244], [9.514, 5.513, 21.412], [6.926, 3.764, 20.315], [5.511, 2.019, 19.832], [0.76, 5.489, 17.441], [8.094, 6.282, 12.484], [3.117, 7.263, 21.837], [10.031, 8.685, 17.71], [2.79, 5.514, 20.025], [7.532, 6.013, 15.181], [2.992, 2.255, 15.414], [8.1, 2.078, 16.533], [4.577, 0.544, 15.108], [4.493, 8.254, 16.842], [9.793, 7.186, 14.276], [9.423, 4.218, 17.502], [7.511, 2.943, 14.343], [5.222, 6.592, 14.993], [4.352, 3.412, 14.211]]}, "structure_after_r2SCAN": {"cell_angstrom": [10.5, 10.5, 27.0], "elements": "O O Si Si O O O O O Si O O O Si Si Si O O Si O Si O O Si O Si O Si O O O O O O O Si Si O Si O Si Si Si O O O Si Si O Si O O O O Si O O Si O O O O O O Si O O O O O Si O Hf O O O O Hf Hf Hf O O O O O Hf O Hf O Hf O O O O Hf Hf O O Hf O O O Hf Hf Hf O O O O Hf O O Hf O O Hf Hf O O O O O O O O Hf O Hf O O O O Hf O O O Hf Hf O Hf O O Hf O O O O Sc O O O Sc Sc Sc", "tags": "0101110001010011111010110011101101100000001000010100000110111011010100112212122211112121211122221212111212221122211211221221111211121221222112121111111111", "positions_angstrom": [[4.548, 9.423, 6.201], [9.852, 3.45, 9.248], [1.286, 8.733, 8.81], [0.367, 2.264, 9.76], [3.931, 1.575, 13.24], [3.458, 1.18, 10.633], [8.358, 1.677, 8.372], [8.595, 7.397, 7.665], [8.01, 4.345, 7.477], [4.001, 6.221, 10.177], [7.079, 8.586, 5.712], [10.184, 1.062, 10.609], [4.397, 6.359, 8.588], [4.321, 5.8, 7.092], [3.896, 8.178, 12.442], [3.367, 0.536, 12.107], [9.216, 9.146, 9.762], [6.192, 3.716, 12.751], [9.017, 6.086, 13.925], [0.946, 1.65, 8.354], [9.361, 7.665, 9.068], [2.76, 8.645, 8.123], [5.909, 1.137, 9.582], [0.898, 4.482, 13.99], [8.089, 6.135, 5.486], [7.242, 4.876, 6.132], [5.0, 7.586, 13.426], [4.499, 1.945, 9.661], [4.326, 9.751, 12.251], [6.336, 0.711, 5.23], [3.777, 7.638, 10.903], [2.575, 5.4, 10.277], [6.229, 2.314, 7.269], [2.418, 8.044, 13.124], [1.096, 2.909, 13.859], [0.662, 1.818, 6.743], [0.393, 9.435, 6.136], [3.767, 2.085, 8.204], [6.037, 2.273, 5.671], [2.039, 2.406, 6.167], [8.977, 3.139, 7.941], [6.831, 1.205, 8.27], [10.264, 9.94, 10.757], [0.237, 0.528, 5.837], [6.647, 10.227, 7.649], [4.456, 2.57, 5.531], [3.451, 2.866, 6.786], [8.715, 5.526, 11.068], [1.895, 8.942, 5.694], [1.365, 4.724, 11.131], [9.952, 2.892, 6.658], [6.951, 3.549, 5.16], [3.434, 4.455, 7.068], [9.718, 8.455, 5.542], [8.378, 7.651, 6.078], [5.021, 3.311, 10.348], [1.373, 3.135, 10.704], [3.227, 8.516, 6.549], [10.063, 9.346, 12.225], [10.307, 5.215, 11.09], [1.886, 0.197, 12.724], [3.613, 6.975, 6.222], [1.257, 5.231, 15.357], [5.268, 5.636, 11.028], [6.135, 9.835, 6.151], [8.518, 6.676, 9.998], [0.512, 7.299, 8.987], [7.625, 4.348, 10.718], [0.296, 9.447, 7.749], [5.799, 5.492, 6.526], [6.059, 4.238, 11.205], [1.273, 9.539, 10.194], [2.086, 0.484, 20.11], [5.921, 9.238, 19.631], [6.083, 2.637, 15.234], [0.718, 0.488, 21.583], [1.7, 7.695, 18.106], [9.923, 2.233, 21.21], [2.085, 7.484, 20.109], [9.923, 9.232, 21.213], [1.156, 8.641, 15.956], [2.287, 4.164, 18.02], [8.611, 9.048, 16.379], [1.741, 5.031, 12.698], [5.966, 7.487, 21.589], [8.77, 0.448, 15.416], [8.778, 0.483, 21.639], [2.976, 9.001, 16.923], [3.198, 2.234, 19.827], [8.126, 5.758, 17.212], [5.994, 5.842, 16.731], [4.843, 0.984, 17.1], [0.719, 7.486, 21.584], [8.778, 3.984, 21.637], [4.67, 9.232, 21.214], [7.335, 7.484, 20.115], [4.111, 5.087, 14.673], [0.671, 5.74, 19.626], [1.843, 1.267, 14.518], [8.446, 2.234, 19.827], [1.189, 2.154, 16.525], [6.748, 10.436, 15.484], [4.522, 5.39, 17.886], [2.086, 3.984, 20.11], [3.116, 2.164, 17.374], [8.777, 7.483, 21.64], [5.966, 0.486, 21.588], [8.447, 5.735, 19.826], [7.35, 7.494, 18.063], [6.445, 2.306, 17.252], [8.449, 9.233, 19.827], [5.967, 3.986, 21.589], [4.67, 5.733, 21.215], [9.917, 0.4, 17.419], [3.417, 6.656, 16.811], [4.671, 2.232, 21.216], [6.726, 9.286, 17.238], [9.849, 6.914, 17.358], [0.671, 9.238, 19.627], [5.92, 5.738, 19.632], [2.409, 0.253, 17.99], [0.718, 3.985, 21.582], [3.525, 3.985, 21.637], [3.106, 10.183, 15.291], [9.734, 4.578, 13.853], [10.128, 2.388, 17.623], [4.72, 3.472, 17.637], [7.335, 0.483, 20.116], [10.656, 10.609, 14.693], [7.362, 3.995, 18.045], [8.355, 1.474, 13.759], [3.526, 0.483, 21.638], [0.743, 8.835, 13.725], [0.671, 2.239, 19.625], [3.199, 9.234, 19.823], [7.255, 0.563, 18.055], [9.922, 5.734, 21.212], [7.334, 3.984, 20.115], [5.919, 2.239, 19.631], [1.084, 5.76, 17.227], [8.221, 6.1, 12.526], [3.525, 7.484, 21.637], [10.381, 8.886, 17.482], [3.198, 5.734, 19.825], [8.034, 5.817, 15.188], [3.437, 2.327, 15.447], [8.5, 2.315, 16.27], [4.901, 0.618, 15.066], [4.947, 8.655, 16.546], [10.059, 7.265, 14.083], [9.944, 4.432, 17.404], [7.803, 3.168, 14.141], [4.871, 6.727, 15.189], [4.578, 3.432, 14.052]]}, "run_times": ["melt and quench of 2 cells with the learned potential PET-MAD, 64 runs (154 atoms): 1,883 to 4,346 s each on 4 vCPUs (AMD EPYC, Intel Xeon).", "r²SCAN relaxation, 128 runs (154 atoms): 101 to 874 s each on 16 vCPUs (AMD EPYC, Intel Xeon).", "HSE06 single point, 4 runs (154 atoms): 328 to 434 s each on 16 vCPUs (AMD EPYC)."]}